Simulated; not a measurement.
{"formula": "SrCuBe2F8", "space_group": "C2/m", "property": "effective masses", "method": {"name": "r²SCAN without spin–orbit coupling or phonons, as the bare bands' conductivity masses, averaged over each edge's carriers at 300 K", "program": "The DFT code and BoltzTraP2 26.3.1"}, "notes": ["A carrier's mass is the harmonic mean over directions.", "The distance to the next band is the least at one k-point, among the states within 0.1 eV of the edge.", "A density-of-states mass is that of one band with both spins which would hold as many carriers.", "The moments are held in their order, which a real crystal may have lost at 300 K. Another order, even of nearly the same energy, can halve or double a heavy mass.", "Values are capped at 50 mₑ. A heavier mass is only rough, and the interpolation's noise can make it far too light.", "Coordinates of k are in the reciprocal axes of the conventional cell.", "The remaining notes are on the crystal's structure and ground state.", "r²SCAN can choose the wrong magnetic order, or give one to a crystal that really has none."], "caution": "Some of these results are doubtful; see the notes after them.", "values": {"electron_mass_mₑ": 38, "electron_masses_by_direction_mₑ": {"along b": 15, "at 4° from c": "over 50", "at 4° from the normal to the bc plane": "over 50"}, "electron_density_of_states_mass_mₑ": 14, "effective_density_of_conduction_states_at_300_K_per_cm3": 1.3e+21, "conduction_bottom_at": "zone-boundary point k = (1, 0, 0)", "distance_to_the_next_conduction_band_of_its_spin_eV": 3.92, "distance_to_the_conduction_bottom_of_the_other_spin_eV": 3.87, "hole_mass_mₑ": 18, "hole_masses_by_direction_mₑ": {"along b": 6.6, "along c": "over 50", "normal to the bc plane": "over 50"}, "hole_density_of_states_mass_mₑ": 14, "effective_density_of_valence_states_at_300_K_per_cm3": 1.3e+21, "valence_top_at": "zone-boundary point k = (1, 0, −0.5)", "distance_to_the_next_valence_band_of_its_spin_eV": 0.73, "distance_to_the_valence_top_of_the_other_spin_eV": 0.74}, "structure": {"cell": {"a": 7.714, "b": 5.305, "c": 7.35, "beta": 95.98}, "sites": [["Sr", "2a", 0, 0, 0], ["Cu", "2c", 0, 0, 0.5], ["Be", "4i", 0.3753, 0, 0.7243], ["F", "4i", 0.2403, 0, 0.5541], ["F", "4i", 0.3026, 0, 0.913], ["F", "8j", 0.0129, 0.2574, 0.2824]], "relaxed_in": "r²SCAN", "starting_structure": "a calculated one from the Alexandria database"}, "ground_state": {"method": "r²SCAN", "program": "dft", "energy_above_hull_meV_per_atom": 44, "magnetic_order": "ferromagnetic", "kind_of_order_is_decided_in_this_method": false}, "notes_on_the_results": {"notes": ["Electrons, whose edge lies at the zone-boundary point k = (1, 0, 0): 14.6 mₑ along b, 150 at 4° from c and 310 at 4° from the normal to the bc plane, with a harmonic mean of 38.2. Their density-of-states mass, that of one band with both spins which would hold as many carriers as all their valleys do, is 14.1 mₑ. At the edge's own wavevector, the next band of its spin lies 6.00 eV higher. Among the states within 0.1 eV of the edge, that vertical distance falls to about 3.92 eV. The other spin's edge lies about 3.87 eV higher.", "Holes, whose edge lies at the zone-boundary point k = (1, 0, −0.5): 6.57 mₑ along b, 62 along c and 1600 normal to the bc plane, with a harmonic mean of 17.8. Their density-of-states mass, that of one band with both spins which would hold as many carriers as all their valleys do, is 13.7 mₑ. At the edge's own wavevector, the next band of its spin lies 0.89 eV lower. Among the states within 0.1 eV of the edge, that vertical distance falls to about 0.73 eV. The other spin's edge lies about 0.74 eV lower.", "The gap of these bands, 1.41 eV, is well under HSE06's, 4.80, but HSE06 can overstate the gaps of such compounds, so either may be the nearer.", "The remaining notes are on the crystal's structure and ground state.", "The magnetic order is undecided, since the lowest states are too close to rank with confidence.", "The gap depends on the order: in r²SCAN and on the same k-points, another state, with opposed spins and no net moment, has a gap that is 0.10 eV wider.", "Without a U, the gap in r²SCAN of a compound with moments on an open d shell can be several times too narrow."], "on_the_method": {"known_error": "We have no test on magnets or on bands as narrow as its electrons' and holes', whose masses depend strongly on the functional, and whose real carriers often hop as small polarons."}}, "run_times": {"this_property": ["r²SCAN single point with band energies, 4 runs (12 atoms, 256 k-points, spin-polarised): from 16 s (bands at 320 k-points) to 26 s (bands at 105 k-points) on 16 vCPUs (Intel Xeon), summing to 85 s.", "BoltzTraP2, band interpolation and Boltzmann transport (12 atoms, 2 bands, 328 irreducible k-points): 3 s on 4 vCPUs (AMD EPYC).", "Together these used 23 vCPU-minutes."]}}